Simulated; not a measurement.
{"formula": "MnPd14Pt", "space_group": "Amm2", "property": "relaxed structure and formation energy", "method": {"name": "r²SCAN", "program": "dft", "known_error": "On magnetic metals in our tests, it missed measured formation enthalpies by 0.08 eV per atom and volumes by 2% on average. Its competing phases and elements may have used any of our builds. Put on one zero, their energies agreed within 0.13 meV per atom in nine of ten, but about one magnetic run in fifty ended in another state."}, "notes": ["A learned potential took the relaxation's first steps, and DFT finished it. No distortion of lower symmetry was looked for, except any that an order of spins or orbitals brings, so the crystal may be unstable against one.", "The values with spin–orbit coupling rest on a further run, with no atom moved and the spins started along c. All the others leave it out.", "The hull is built from a list of measured and predicted phases of these elements, in the same method. Most of those were relaxed by a learned potential and then loosely by DFT, which in a few left the potential's cell as it was.", "In our tests the cohesive energies of 22 transition metals missed by 0.4 eV per atom on average, and a compound carries its elements' errors in proportion.", "The states at the Fermi level are averaged over about 0.1 eV.", "A label such as Pd1 counts that element's sites, in the structure's order.", "The formation energy is relative to antiferromagnetic δ-Mn (lower in r²SCAN than its usual form), fcc Pd (ferromagnetic in r²SCAN, unlike the real metal; the moments lower that metal by about 10 meV per Pd atom) and fcc Pt.", "Our list of phases has no other structure of this formula, so none was compared.", "r²SCAN can give a metal moments that are too large, or that the real one lacks, and can choose the wrong order."], "structure": {"cell": {"a": 9.083, "b": 5.521, "c": 9.562}, "sites": [["Mn", "2a", 0, 0, 0], ["Pd", "2b", 0.5, 0, 0.1661], ["Pd", "2b", 0.5, 0, 0.666], ["Pd", "4c", 0.2491, 0, 0.8342], ["Pd", "4c", 0.2496, 0, 0.3336], ["Pd", "4d", 0, 0.2499, 0.2512], ["Pd", "4e", 0.5, 0.2497, 0.9163], ["Pd", "8f", 0.2472, 0.2489, 0.0827], ["Pt", "2a", 0, 0, 0.4997]], "relaxed_in": "r²SCAN", "before_relaxation": {"source": "a calculated one from the Alexandria database", "space_group": "Amm2", "cell": {"a": 9.17, "b": 5.567, "c": 9.619}, "sites": [["Mn", "2a", 0, 0, 0], ["Pd", "2b", 0.5, 0, 0.1654], ["Pd", "2b", 0.5, 0, 0.6654], ["Pd", "4c", 0.2483, 0, 0.8339], ["Pd", "4c", 0.2498, 0, 0.3333], ["Pd", "4d", 0, 0.2497, 0.2513], ["Pd", "4e", 0.5, 0.2496, 0.9157], ["Pd", "8f", 0.2466, 0.2489, 0.0824], ["Pt", "2a", 0, 0, 0.4999]]}}, "values": {"formation_energy_eV_per_atom": -0.096, "energy_above_hull_meV_per_atom": 15, "cohesive_energy_eV_per_atom": 4.24, "band_gap_eV": 0.0, "states_at_fermi_level_per_eV_per_atom": 1.14, "unenhanced_sommerfeld_coefficient_mJ_per_K2_per_mol_of_atoms": 2.68, "density_g_per_cm3": 12.05, "volume_Å3_per_atom": 14.98, "magnetic_order": "ferromagnetic", "kind_of_order_is_decided_in_this_method": true, "net_moment_μB_per_formula_unit": 10.07, "formation_energy_with_spin_orbit_eV_per_atom": -0.095, "band_gap_with_spin_orbit_eV": 0.0, "states_at_fermi_level_with_spin_orbit_per_eV_per_atom": 1.22, "dimensions_of_bonding": 3, "is_polar": true, "nearest_neighbours_Å": {"Mn–Pd": 2.75, "Pd–Pd": 2.75, "Pd–Pt": 2.75}, "neighbours": {"Mn": "10 Pd (6 at 2.75, 2 at 2.76 and 2 at 2.77 Å) and 2 Pt at 2.76 Å [anticuboctahedron]", "Pd1, Pd2 and Pd6": "12 Pd at 2.76 to 2.80 Å [anticuboctahedron]", "Pd3": "11 Pd at 2.75 to 2.79 Å and 1 Mn at 2.76 Å [cuboctahedron]", "Pd4": "11 Pd (6 at 2.76, 2 at 2.77 and 3 at 2.78 Å) and 1 Pt at 2.77 Å [cuboctahedron]", "Pd5": "2 Pt at 2.75 and 2.77 Å, 2 Mn at 2.75 and 2.77 Å and 8 Pd (4 at 2.76 and 4 at 2.77 Å) [anticuboctahedron]", "Pd7": "10 Pd at 2.75 to 2.80 Å, 1 Mn at 2.75 Å and 1 Pt at 2.76 Å [cuboctahedron]", "Pt": "10 Pd (2 at 2.75, 4 at 2.76 and 4 at 2.77 Å) and 2 Mn at 2.76 Å [anticuboctahedron]"}, "lowest_mixture_of_other_formulas": [{"formula": "Pd", "share_of_atoms": 0.625}, {"formula": "MnPd4Pt", "space_group": "Cmmm", "share_of_atoms": 0.375, "formation_energy_eV_per_atom": -0.294, "structure_is_by_analogy": true}], "energy_above_that_mixture_meV_per_atom": 15}, "notes_on_the_results": {"notes": ["The relaxed crystal is itself among the listed phases, one from Alexandria."]}, "run_times": {"relaxation_and_ground_state": ["The learned potential PET-OMat, first guess at the structure, which DFT may not use (16 atoms): 11 s on 4 vCPUs (AMD EPYC).", "r²SCAN single point (16 atoms, 48 k-points, spin-polarised): 49 s on 4 vCPUs (Intel Xeon).", "r²SCAN single point, 11 runs (spin-polarised): from 32 s (16 atoms, 180 k-points, light settings) to 7.4 min (32 atoms, 396 k-points) on 16 vCPUs (Intel Xeon), summing to 28 min.", "r²SCAN relaxation, 2 runs (spin-polarised, 4 steps): 57 s (16 atoms, 180 k-points) and 7.9 min (32 atoms, 80 k-points) on 16 vCPUs (Intel Xeon).", "r²SCAN single point with band energies (16 atoms, 1,008 k-points, bands at 188 k-points, spin-polarised): 4.1 min on 16 vCPUs (Intel Xeon).", "r²SCAN single point with density of states (16 atoms, 108 k-points, 864-point k-mesh for the density of states, spin-polarised): 96 s on 16 vCPUs (Intel Xeon).", "r²SCAN+SOC single point with density of states (16 atoms, 108 k-points, 864-point k-mesh for the density of states): 2.8 min on 16 vCPUs (Intel Xeon).", "Together these used 12 vCPU-hours."]}}